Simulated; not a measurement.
{"material": "amorphous SiO₂/largely crystalline HfO₂ with an oxide layer of 75% Ti and 25% Pr", "family": "dipole layers between amorphous silica and largely crystalline hafnia", "design": {"dopant": "Ti", "codopant": "Pr", "share": 25}, "added_cations_1e14_per_cm2": {"Pr": 1.81, "Ti": 5.44}, "method": "Learned potentials made this structure. NEP89 quenched the two films, and PET-MAD relaxed them, and then, with every mass set to 25 u, melted the middle of the stack at 5000 K, held it at 3200 K for 4.5 ps, cooled it to 1400 K in 9 ps and then to 100 K, and relaxed it. r²SCAN in our DFT code at 500 eV (PAW, Γ point, dipole correction) then relaxed it for up to 12 steps, towards 0.12 eV/Å. Atoms tagged 0 stayed where the potentials put them, and those tagged 2 moved as one body. The undoped stacks' and crystalline oxides' values were calculated beforehand in our DFT code, with the same PAW files. A threshold shift is the vacuum step of a blank, which is the same stack with a layer of HfO₂, less this stack's. The learned potential is poor for open 4f shells, so it melted La in place of Pr, and only the DFT relaxation tells the two apart. There Pr is trivalent, with its 4f electrons held in the core, so their levels are left out of the gap.", "check_against_measurements": "This method missed its check: for six elements, differences between mean shifts were 0.32 V off, where 0.25 was allowed and predicting no change gives 0.44. That supports a large change's direction, and not its size. The other quantities are unchecked. No measured shift was compared for Pr. Measured with Ti alone, in other stacks: about +0.25 V for 1 nm of its oxide (Maeng et al., Applied Physics Letters 96, 082905, 2010).", "limits": "There is no silicon channel, gate metal or fixed charge, and the layer was put at the interface by hand. The potentials have no explicit long-range electrostatics. PET-MAD's energies favour large dipoles more than r²SCAN's do, so it probably exaggerates differences between layers. The slab's free faces can set its gap. The melt's height is fixed by an assumed volume for each oxide, which the added thickness mostly repeats.", "note": "This is one small glass. Its step scatters from glass to glass by 0.6 to 1.2 V, depending on the layer, so only the mean of many is a prediction. A state's shares are as our DFT code divides it among the atoms, and another division would give other shares.", "caution": "Some of these results are doubtful; see the notes after them.", "zero_of_the_shifts": "The blank only adds HfO₂ to HfO₂, which should shift nothing, yet its vacuum step lies 0.26 ± 0.05 V from that of the stack with no layer, for an unknown cause. So the zero of these shifts is unsure by about that much, and those from the blank were mostly more negative than the measured ones. This layer's mean shift is negative from the blank and positive from the stack with no layer, so the calculation doesn't show which way it moves a threshold.", "threshold_shift_of_all_cells_V": {"mean": -0.144, "standard_error": 0.068, "cells": 127, "mean_from_the_stack_with_no_layer": 0.122}, "r2SCAN": {"vacuum_step_hafnia_less_silica_eV": -1.828, "slab_gap_eV": 3.237, "highest_filled_state_shares": {"O": 0.96, "Si": 0.02, "Hf": 0.01, "Ti": 0.01, "Pr": 0.0}, "lowest_empty_state_shares": {"O": 0.2, "Si": 0.0, "Hf": 0.03, "Ti": 0.75, "Pr": 0.01}, "threshold_shift_V": -0.096, "largest_force_left_eV_per_angstrom": 0.109, "dopants": {"Pr": {"effective_coordination_number": 4.91, "oxygen_bond_angstrom": 2.406, "share_of_its_oxygens_on_Si": 0.3, "share_of_its_oxygens_on_Hf": 0.4}, "Ti": {"effective_coordination_number": 4.49, "oxygen_bond_angstrom": 1.872, "share_of_its_oxygens_on_Si": 0.35, "share_of_its_oxygens_on_Hf": 0.54}}, "Si_O_Si_bridges": 42, "oxygens_on_one_Si": 12, "O_O_bonds": 0}, "structure_from_the_learned_potentials": {"cell_angstrom": [10.5, 10.5, 29.0], "elements": "O O O O O Si O Si O O O O Si O Si O Si O Si O O O O Si O Si Si Si O Si O O O Si O Si Si O Si Si O O Si O O Si O Si O O O O O O O Si Si O O O O Si O O O O O O Si O O Si O O O O Hf O Hf Hf Hf Hf O O O O O O O Hf O O O O O O Hf O Hf Hf O O O O O O Hf O O O O Hf O Hf O O O Hf O Hf O O O O Hf O O O O O Hf Hf Hf O O Hf Hf O O Hf O Hf Hf Hf O O Ti O Ti Ti O O Pr O O Ti O O Ti O O Ti Pr O O O O", "tags": "11101000101010011001111111101001000111111101001000110011101000000100001011211122222121222121112122121111212211212121222222112212221211111211211211111111111111111111111", "positions_angstrom": [[4.862, 1.423, 10.348], [2.682, 7.872, 10.023], [5.557, 9.277, 9.618], [7.817, 4.798, 7.951], [8.795, 3.214, 11.931], [1.522, 1.25, 6.2], [5.402, 3.393, 7.694], [4.64, 0.647, 6.332], [8.23, 0.322, 15.314], [2.52, 8.545, 5.38], [4.194, 4.095, 9.782], [1.077, 5.396, 6.681], [4.68, 0.123, 9.366], [9.558, 6.74, 7.912], [8.636, 4.002, 6.795], [9.457, 0.809, 8.863], [2.488, 7.759, 11.658], [3.071, 0.876, 6.086], [10.462, 2.067, 8.554], [8.847, 7.544, 11.517], [2.286, 9.189, 12.564], [7.472, 7.096, 9.258], [9.722, 2.928, 14.578], [7.806, 4.23, 11.178], [9.652, 0.889, 11.426], [6.103, 4.416, 15.92], [4.362, 3.081, 13.764], [1.106, 8.886, 6.098], [6.663, 3.387, 10.404], [4.436, 5.568, 5.699], [0.708, 10.421, 5.638], [0.248, 2.796, 9.957], [4.964, 9.688, 5.698], [10.241, 6.297, 6.493], [1.336, 2.779, 5.595], [10.268, 8.207, 11.648], [5.095, 3.011, 10.654], [7.924, 9.666, 10.174], [1.176, 9.68, 13.662], [9.351, 10.376, 10.173], [0.969, 7.144, 11.754], [8.901, 5.036, 10.237], [2.011, 4.146, 6.227], [10.48, 9.21, 10.376], [1.316, 8.785, 7.724], [4.153, 4.334, 8.179], [1.288, 0.759, 13.947], [5.995, 3.208, 6.17], [0.04, 7.7, 5.715], [4.352, 5.691, 7.32], [4.833, 1.623, 14.327], [10.235, 9.151, 13.032], [7.597, 3.036, 6.064], [9.241, 5.176, 5.826], [3.099, 10.217, 9.278], [10.12, 2.436, 11.426], [6.88, 8.398, 10.104], [9.753, 3.099, 7.536], [3.56, 6.941, 12.508], [5.626, 4.54, 5.305], [3.855, 8.33, 7.619], [4.02, 8.399, 5.989], [4.667, 7.1, 5.253], [5.421, 1.825, 5.566], [1.115, 1.322, 7.745], [7.59, 4.357, 15.191], [2.792, 3.655, 7.58], [5.012, 0.698, 7.916], [2.661, 8.774, 8.642], [3.067, 4.83, 5.185], [2.839, 9.674, 17.965], [8.626, 5.834, 8.881], [7.073, 5.193, 12.235], [6.07, 3.157, 19.555], [2.277, 1.98, 23.814], [7.683, 5.643, 18.274], [3.981, 8.989, 19.661], [5.642, 5.598, 19.93], [7.527, 8.378, 23.386], [2.275, 5.792, 22.291], [0.527, 8.379, 23.389], [0.527, 3.128, 23.389], [7.527, 6.905, 21.998], [2.314, 8.078, 20.112], [0.526, 9.63, 21.804], [9.184, 6.413, 13.716], [0.527, 1.657, 21.999], [5.778, 7.233, 23.813], [0.527, 4.38, 21.806], [4.077, 4.225, 19.56], [9.275, 9.672, 23.76], [3.858, 2.276, 18.935], [5.99, 8.195, 19.93], [5.063, 0.397, 16.966], [9.276, 1.98, 23.812], [3.554, 9.242, 15.302], [4.027, 8.378, 23.39], [7.526, 1.655, 21.998], [7.597, 9.49, 19.631], [5.776, 5.792, 22.291], [7.572, 8.166, 17.928], [0.944, 2.641, 18.772], [2.321, 5.037, 20.191], [4.443, 7.637, 18.111], [2.276, 7.231, 23.815], [9.385, 5.653, 20.155], [5.776, 0.542, 22.288], [9.276, 7.231, 23.814], [6.235, 2.953, 16.688], [9.376, 6.599, 16.32], [4.024, 4.378, 21.808], [9.35, 6.866, 18.332], [7.526, 9.629, 21.803], [8.112, 2.219, 15.578], [4.025, 9.628, 21.805], [2.276, 0.257, 20.154], [2.274, 9.673, 23.763], [2.276, 0.543, 22.289], [0.527, 6.906, 22.0], [9.277, 0.543, 22.288], [5.776, 1.982, 23.813], [5.776, 4.424, 23.765], [9.165, 3.118, 19.893], [9.022, 2.735, 17.165], [7.526, 3.127, 23.389], [4.027, 1.656, 22.0], [7.661, 0.63, 18.3], [4.026, 6.904, 22.002], [7.524, 4.379, 21.806], [2.274, 4.423, 23.766], [9.531, 1.543, 18.659], [9.277, 5.792, 22.29], [7.594, 4.374, 19.759], [9.261, 0.287, 20.242], [9.382, 8.338, 19.743], [2.275, 1.206, 18.255], [5.809, 1.525, 18.404], [9.276, 4.421, 23.762], [0.646, 8.102, 17.805], [0.76, 9.258, 19.673], [5.777, 9.673, 23.762], [0.474, 4.304, 19.76], [9.493, 5.093, 15.038], [4.027, 3.127, 23.39], [3.258, 4.581, 17.722], [5.052, 4.312, 14.638], [3.978, 0.516, 15.573], [5.67, 0.214, 19.974], [6.058, 6.969, 18.418], [1.114, 2.584, 14.155], [2.574, 1.425, 16.273], [6.38, 7.86, 11.555], [4.529, 7.141, 14.525], [0.983, 4.485, 15.479], [0.793, 2.877, 12.429], [7.532, 6.904, 12.638], [0.417, 0.196, 18.145], [6.832, 7.639, 14.204], [1.874, 5.289, 16.852], [2.794, 3.256, 14.036], [0.481, 5.451, 18.098], [2.029, 8.555, 16.626], [8.775, 8.64, 15.179], [5.7, 5.809, 16.615], [0.942, 9.017, 15.17], [4.736, 3.252, 12.211], [2.536, 6.846, 16.119]]}, "structure_after_r2SCAN": {"cell_angstrom": [10.5, 10.5, 29.0], "elements": "O O O O O Si O Si O O O O Si O Si O Si O Si O O O O Si O Si Si Si O Si O O O Si O Si Si O Si Si O O Si O O Si O Si O O O O O O O Si Si O O O O Si O O O O O O Si O O Si O O O O Hf O Hf Hf Hf Hf O O O O O O O Hf O O O O O O Hf O Hf Hf O O O O O O Hf O O O O Hf O Hf O O O Hf O Hf O O O O Hf O O O O O Hf Hf Hf O O Hf Hf O O Hf O Hf Hf Hf O O Ti O Ti Ti O O Pr O O Ti O O Ti O O Ti Pr O O O O", "tags": "11101000101010011001111111101001000111111101001000110011101000000100001011211122222121222121112122121111212211212121222222112212221211111211211211111111111111111111111", "positions_angstrom": [[4.967, 1.37, 10.332], [2.75, 7.772, 9.929], [5.635, 9.253, 9.66], [7.817, 4.798, 7.951], [9.051, 3.273, 11.98], [1.522, 1.25, 6.2], [5.402, 3.393, 7.694], [4.64, 0.647, 6.332], [8.797, -0.154, 15.244], [2.52, 8.545, 5.38], [4.314, 4.05, 9.788], [1.077, 5.396, 6.681], [4.732, 0.078, 9.362], [9.558, 6.74, 7.912], [8.636, 4.002, 6.795], [9.483, 0.801, 8.927], [2.622, 7.548, 11.546], [3.071, 0.876, 6.086], [10.462, 2.067, 8.554], [9.017, 7.439, 11.441], [2.497, 8.936, 12.496], [7.492, 7.073, 9.305], [10.119, 2.529, 14.419], [7.96, 4.148, 11.16], [9.764, 0.876, 11.48], [6.617, 3.834, 15.862], [4.818, 2.632, 13.714], [1.106, 8.886, 6.098], [6.851, 3.269, 10.375], [4.436, 5.568, 5.699], [0.708, 10.421, 5.638], [0.312, 2.793, 9.938], [4.964, 9.688, 5.698], [10.241, 6.297, 6.493], [1.336, 2.779, 5.595], [10.435, 8.099, 11.612], [5.255, 2.945, 10.604], [8.019, 9.62, 10.286], [1.431, 9.374, 13.653], [9.438, 10.353, 10.237], [1.088, 6.979, 11.635], [8.981, 4.996, 10.193], [2.011, 4.146, 6.227], [10.598, 9.203, 10.414], [1.316, 8.785, 7.724], [4.153, 4.334, 8.179], [1.515, 0.447, 13.944], [5.995, 3.208, 6.17], [0.04, 7.7, 5.715], [4.352, 5.691, 7.32], [5.421, 1.171, 14.11], [10.455, 8.897, 13.074], [7.597, 3.036, 6.064], [9.241, 5.176, 5.826], [3.142, 10.182, 9.318], [10.32, 2.398, 11.442], [6.945, 8.374, 10.181], [9.753, 3.099, 7.536], [3.695, 6.628, 12.27], [5.626, 4.54, 5.305], [3.855, 8.33, 7.619], [4.02, 8.399, 5.989], [4.667, 7.1, 5.253], [5.421, 1.825, 5.566], [1.115, 1.322, 7.745], [8.077, 3.924, 15.115], [2.792, 3.655, 7.58], [5.012, 0.698, 7.916], [2.661, 8.774, 8.642], [3.067, 4.83, 5.185], [3.556, 8.982, 17.787], [8.626, 5.834, 8.881], [7.174, 5.105, 12.199], [6.846, 2.502, 19.275], [3.062, 1.26, 23.639], [8.439, 5.019, 18.155], [4.675, 8.298, 19.526], [6.419, 4.908, 19.815], [8.311, 7.657, 23.212], [3.06, 5.071, 22.117], [1.311, 7.658, 23.215], [1.311, 2.407, 23.214], [8.311, 6.184, 21.824], [3.006, 7.416, 19.973], [1.31, 8.909, 21.63], [9.41, 6.164, 13.623], [1.312, 0.936, 21.825], [6.562, 6.512, 23.638], [1.312, 3.659, 21.632], [4.83, 3.609, 19.274], [10.059, 8.951, 23.586], [4.587, 1.642, 18.765], [6.767, 7.521, 19.804], [5.826, -0.284, 16.749], [10.06, 1.26, 23.638], [4.132, 8.66, 15.069], [4.812, 7.657, 23.216], [8.31, 0.935, 21.824], [8.351, 8.804, 19.469], [6.56, 5.071, 22.116], [8.303, 7.555, 17.723], [1.668, 1.972, 18.543], [3.105, 4.352, 20.002], [5.12, 6.918, 18.085], [3.06, 6.511, 23.641], [10.175, 4.951, 19.986], [6.56, -0.178, 22.114], [10.061, 6.51, 23.64], [6.782, 2.317, 16.497], [10.043, 6.006, 16.157], [4.809, 3.657, 21.633], [10.106, 6.189, 18.18], [8.31, 8.908, 21.629], [8.63, 1.718, 15.476], [4.809, 8.907, 21.631], [3.054, -0.431, 19.968], [3.058, 8.952, 23.589], [3.06, -0.178, 22.115], [1.311, 6.185, 21.825], [10.061, -0.178, 22.113], [6.561, 1.261, 23.639], [6.56, 3.703, 23.591], [9.951, 2.422, 19.762], [9.569, 2.141, 17.089], [8.311, 2.407, 23.215], [4.811, 0.935, 21.826], [8.387, -0.053, 18.192], [4.81, 6.184, 21.828], [8.308, 3.658, 21.631], [3.058, 3.702, 23.592], [10.256, 0.891, 18.471], [10.061, 5.072, 22.116], [8.376, 3.677, 19.575], [10.084, -0.412, 20.053], [10.1, 7.637, 19.602], [3.014, 0.539, 18.096], [6.522, 0.814, 18.25], [10.06, 3.7, 23.588], [1.344, 7.448, 17.663], [1.462, 8.603, 19.498], [6.561, 8.953, 23.588], [1.253, 3.618, 19.576], [9.919, 4.682, 14.738], [4.811, 2.407, 23.216], [3.817, 3.901, 17.465], [5.502, 3.842, 14.636], [4.724, -0.096, 15.356], [6.395, -0.468, 19.817], [6.777, 6.304, 18.322], [1.493, 2.272, 14.017], [3.348, 0.713, 16.128], [6.518, 7.813, 11.656], [4.868, 6.606, 14.157], [1.438, 4.034, 15.206], [1.134, 2.728, 12.32], [7.776, 6.78, 12.602], [1.159, -0.461, 17.95], [7.121, 7.352, 14.243], [2.485, 4.697, 16.59], [3.264, 2.675, 14.064], [1.194, 4.788, 17.922], [2.634, 8.026, 16.43], [9.119, 8.102, 15.279], [6.266, 5.081, 16.785], [1.414, 8.583, 15.101], [5.005, 3.123, 12.194], [3.14, 6.294, 15.901]]}, "notes_on_the_results": {"known_limit": "Where our DFT code holds a lanthanide's 4f shell in the core, it uses pslibrary's PAW files with an added f projector. That projector was set by agreement with VASP, so a repeat in VASP isn't wholly independent. "}, "run_times": ["melt and quench of 2 cells with the learned potential PET-MAD, 64 runs (167 atoms): 2,218 to 6,392 s each on 4 vCPUs (AMD EPYC, Intel Xeon).", "r²SCAN relaxation in our DFT code, 128 runs (167 atoms): 130 to 1,013 s each on 16 vCPUs (AMD EPYC, Intel Xeon).", "HSE06 single point in our DFT code, 4 runs (167 atoms): 500 to 757 s each on 16 vCPUs (AMD EPYC)."]}